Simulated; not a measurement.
{"formula": "La2NI2Br", "space_group": "C2/m", "property": "relaxed structure and formation energy", "method": {"name": "r²SCAN+rVV10", "program": "dft", "known_error": "On layered crystals in our tests, it missed measured formation enthalpies by 0.08 eV per atom and volumes by 1.9% on average. Its competing phases and elements may have used any of our builds. Put on one zero, their energies agreed within 0.13 meV per atom in nine of ten, but about one magnetic run in fifty ended in another state."}, "notes": ["A learned potential took the relaxation's first steps, and DFT finished it. No distortion of lower symmetry was looked for, except any that an order of spins or orbitals brings, so the crystal may be unstable against one.", "The values with spin–orbit coupling rest on a further run, with no atom moved. All the others leave it out.", "The hull is built from a list of measured and predicted phases of these elements, in the same method. Most of those were relaxed by a learned potential and then loosely by DFT, which in a few left the potential's cell as it was.", "A label such as La1 counts that element's sites, in the structure's order.", "Our list of phases has no other structure of this formula, so none was compared.", "The gap of a halide in r²SCAN+rVV10 is typically 25 to 35% too narrow, by our tests.", "With spin–orbit coupling a gap in r²SCAN+rVV10 is usually too narrow, so it needn't be nearer the real one than the gap without."], "structure": {"cell": {"a": 17.615, "b": 4.182, "c": 11.626, "beta": 118.55}, "sites": [["La", "4i", 0.0842, 0, 0.4546], ["La", "4i", 0.3702, 0, 0.2215], ["N", "4i", 0.0689, 0, 0.6474], ["I", "4i", 0.1576, 0, 0.021], ["I", "4i", 0.4433, 0, 0.7757], ["Br", "4i", 0.2784, 0, 0.3894]], "relaxed_in": "r²SCAN+rVV10", "before_relaxation": {"source": "a calculated one from the Open Quantum Materials Database", "space_group": "C2/m", "cell": {"a": 18.552, "b": 4.197, "c": 12.062, "beta": 121.36}, "sites": [["La", "4i", 0.0808, 0, 0.4597], ["La", "4i", 0.3701, 0, 0.2226], ["N", "4i", 0.0689, 0, 0.6469], ["I", "4i", 0.1605, 0, 0.0157], ["I", "4i", 0.4482, 0, 0.7654], ["Br", "4i", 0.2843, 0, 0.384]]}}, "values": {"formation_energy_eV_per_atom": -1.941, "energy_above_hull_meV_per_atom": 47, "cohesive_energy_eV_per_atom": 4.88, "band_gap_eV": 1.86, "gap_is_direct": false, "least_direct_gap_eV": 2.1, "density_g_per_cm3": 5.52, "volume_Å3_per_atom": 31.35, "magnetic_order": "none", "formation_energy_with_spin_orbit_eV_per_atom": -1.934, "band_gap_with_spin_orbit_eV": 1.7, "least_direct_gap_with_spin_orbit_eV": 1.87, "dimensions_of_bonding": 2, "is_polar": false, "nearest_neighbours_Å": {"La–N": 2.37, "La–Br": 3.05, "La–I": 3.25}, "neighbours": {"La1": "2 N at 2.37 and 2.38 Å (82° apart), 3 Br (2 at 3.05 and 1 at 3.84 Å), 2 I at 3.25 Å and 1 La at 3.59 Å", "La2": "2 N at 2.51 Å (113° apart), 1 Br at 3.07 Å and 4 I (1 at 3.27, 1 at 3.33 and 2 at 3.35 Å)", "N": "4 La (1 at 2.37, 1 at 2.38 and 2 at 2.51 Å)", "I1": "3 La (1 at 3.33 and 2 at 3.35 Å)", "I2": "3 La (2 at 3.25 and 1 at 3.27 Å)", "Br": "4 La (2 at 3.05, 1 at 3.07 and 1 at 3.84 Å)"}, "lowest_mixture_of_other_formulas": [{"formula": "La2NI3", "space_group": "P-1", "share_of_atoms": 0.667, "formation_energy_eV_per_atom": -1.859, "structure_is_by_analogy": true}, {"formula": "La2NBr3", "space_group": "I4_1/a", "share_of_atoms": 0.333, "formation_energy_eV_per_atom": -2.248, "structure_is_by_analogy": true}], "energy_above_that_mixture_meV_per_atom": 47}, "notes_on_the_results": {"notes": ["Through its 2 N, 2 I and 3 Br, La1 shares edges with 9 La, and a corner with 1 La. Through its 2 N, 4 I and 1 Br, La2 shares edges with 8 La, and a corner with 1 La.", "The strongest bonds, judged by their lengths, form layers, and the shortest contact between those is Br–Br at 3.80 Å.", "The formation energy is relative to double hcp La, N₂ molecules, solid I₂ and solid Br₂.", "No moments survive from a start with parallel spins.", "The band gap is indirect, from the zone-boundary point k = (0.5, 0.5, 0) to the zone-boundary point k = (1, 0, 0). The least direct gap lies at a point near k = (0.7, 0, 0.19). Here k is in the reciprocal axes of the conventional cell."]}, "run_times": {"relaxation_and_ground_state": ["The learned potential PET-MAD, first guess at the structure, which DFT may not use (12 atoms): 8 s on 4 vCPUs (AMD EPYC).", "r²SCAN+rVV10 single point, 2 runs (12 atoms): 8 s (24 k-points) and 27 s (36 k-points, spin-polarised) on 4 vCPUs (Intel Xeon).", "r²SCAN+rVV10 relaxation, 2 runs (12 atoms): 9 s (36 k-points, 7 steps) and 13 s (108 k-points, 2 steps) on 16 vCPUs (Intel Xeon).", "r²SCAN+rVV10 single point with band energies, 2 runs (12 atoms, 36 k-points): 9 s (bands at 64 k-points) and 13 s (bands at 24 k-points) on 16 vCPUs (Intel Xeon).", "r²SCAN+rVV10 single point with band energies (12 atoms, 36 k-points, bands at 11 k-points): 18 s on 4 vCPUs (Intel Xeon).", "r²SCAN+rVV10+SOC single point with band energies, 2 runs (12 atoms, 24 k-points): 25 s (with a search for the band edges over many further k-points) and 35 s (bands at 11 k-points) on 16 vCPUs (Intel Xeon).", "Together these used 32 vCPU-minutes."]}}